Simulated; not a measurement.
{"formula": "Sc7BCl12", "space_group": "R3", "property": "lattice thermal conductivity", "of": {"temperature_K": 300}, "method": {"name": "the phonons' Boltzmann equation with three-phonon, four-phonon and isotope scattering but none by spins, and wave-like tunnelling between branches, on forces from r²SCAN", "program": "The DFT code, phono3py 4.13 and FourPhonon 1.3, with our own scripts for the force constants", "known_error": "In our test of r²SCAN near 300 K on 44 crystals that are bonded in three dimensions, it lay typically 13% above single crystals' measured values and 50% above polycrystals', and one in ten was off by a factor of 2. None of those was a metal or a magnet, or held hydrogen."}, "notes": ["The conductivity is a mean over directions, for the perfect lattice as it is at 0 K, whether or not that survives to this temperature.", "The forces are those of the antiferromagnetic state that was calculated, at 0 K. Heat that the spins carry is left out, and so is their scattering of phonons. That scattering would lower the lattice's part, above all where the spins are disordered. In our test at 300 K, MnF₂, MnO and MnTe, and NiO and Fe₂O₃ with a U, came out at 0.7 to 1.4 times their measured conductivities, but Cr₂O₃ at 3.4 times.", "The strongest bonds set the cubic forces' share, which says little of a loosely held atom.", "The carriers' medians are weighted by the heat that each mode carries, and that of the free path needn't be the product of the other two. These medians follow whichever modes still carry the heat, so more scattering can raise them.", "Branches are counted from the lowest at each wavevector.", "The phonons' mesh has 375 wavevectors, and a listed mode's share of the heat is that of all its equivalent wavevectors together. The modes nearest Γ also stand for the longer waves that the mesh misses, so their shares, and those of the lowest frequencies, depend on the mesh.", "Tunnelling between branches is in the conductivity, and is left out of the shares of the heat and of the medians.", "An element's sites are numbered in the order in which the structure lists them.", "The heat capacity and the diffusivity too are the vibrations' alone.", "Wavevectors q are in the reciprocal axes of the conventional cell. After ≡ comes the shortest equivalent one.", "The remaining notes are on the crystal's structure and ground state.", "r²SCAN can choose the wrong magnetic order, or give one to a crystal that really has none."], "caution": "Some of these results are doubtful; see the notes after them.", "structure": {"cell": {"a": 13.091, "c": 8.915}, "sites": [["Sc", "3a", 0, 0, 0], ["Sc", "9b", 0.0445, 0.164, 0.3705], ["Sc", "9b", 0.1608, 0.1173, 0.6695], ["B", "3a", 0, 0, 0.5155], ["Cl", "9b", 0.0243, 0.5869, 0.1785], ["Cl", "9b", 0.0512, 0.1839, 0.8521], ["Cl", "9b", 0.1063, 0.3575, 0.1896], ["Cl", "9b", 0.1734, 0.1251, 0.1809]], "relaxed_in": "r²SCAN", "starting_structure": "a measured one from the Crystallography Open Database"}, "values": {"conductivity_W_per_m_K": 2.1, "conductivity_by_axis_W_per_m_K": {"a": 2.0, "b": 2.0, "c": 2.4}, "isotopically_pure_conductivity_W_per_m_K": 2.2, "conductivity_in_100_nm_grains_W_per_m_K": 1.6, "conductivity_by_axis_within_one_100_nm_grain_W_per_m_K": {"a": 1.4, "b": 1.4, "c": 1.9}, "frequency_below_which_heat_is_carried_in_100_nm_grains_cm-1": {"50%": 52, "90%": 123}, "percent_of_heat_by_the_lowest_three_branches_in_100_nm_grains": 73, "lattice_thermal_diffusivity_mm2_per_s": 1.3, "isochoric_heat_capacity_MJ_per_m3_K": 1.71, "heat_carriers": {"median_free_path_nm": 30, "median_speed_km_per_s": 2.6, "median_lifetime_ps": 11, "percent_of_heat_capacity_that_carries_half_the_heat": 0.73}, "frequency_below_which_heat_is_carried_cm-1": {"50%": 45, "90%": 99}, "percent_of_heat_by_frequency_cm-1": {"0 to 20": 9, "20 to 40": 32, "40 to 60": 30, "60 to 80": 12, "80 to 100": 6, "100 to 120": 2, "120 to 140": 2, "140 to 160": 1, "over 160": 5}, "percent_of_heat_by_branch": {"1": 35, "2": 22, "3": 23, "4": 4, "5": 3, "6": 2, "7 to 60": 10}, "modes_that_carry_the_most_heat": [{"branch": 3, "at": "q = (1/5, 0, 0)", "equivalent_wavevectors": 6, "frequency_cm-1": 28, "speed_km_per_s": 4.6, "lifetime_ps": 25, "percent_of_heat": 6.3}, {"branch": 1, "at": "q = (1/5, 0, 0)", "equivalent_wavevectors": 6, "frequency_cm-1": 16, "speed_km_per_s": 2.9, "lifetime_ps": 56, "percent_of_heat": 5.6}, {"branch": 2, "at": "q = (1/5, 0, 0)", "equivalent_wavevectors": 6, "frequency_cm-1": 18, "speed_km_per_s": 3.1, "lifetime_ps": 33, "percent_of_heat": 3.7}, {"branch": 1, "at": "q = (1/5, 0, 1/5)", "equivalent_wavevectors": 6, "frequency_cm-1": 25, "speed_km_per_s": 2.6, "lifetime_ps": 38, "percent_of_heat": 3.3}, {"branch": 1, "at": "q = (0, 1/5, 1/5)", "equivalent_wavevectors": 6, "frequency_cm-1": 27, "speed_km_per_s": 2.8, "lifetime_ps": 31, "percent_of_heat": 3.1}, {"branch": 1, "at": "q = (1/5, 1/5, 0)", "equivalent_wavevectors": 6, "frequency_cm-1": 27, "speed_km_per_s": 2.6, "lifetime_ps": 36, "percent_of_heat": 2.4}, {"branch": 3, "at": "q = (0, 1/5, 1/5)", "equivalent_wavevectors": 6, "frequency_cm-1": 44, "speed_km_per_s": 4.3, "lifetime_ps": 10, "percent_of_heat": 2.4}, {"branch": 2, "at": "q = (1/5, 0, 1/5)", "equivalent_wavevectors": 6, "frequency_cm-1": 28, "speed_km_per_s": 2.8, "lifetime_ps": 20, "percent_of_heat": 2.1}], "heat_capacity_weighted_anharmonic_linewidth_percent_of_frequency": 1.5, "cubic_forces_at_classical_thermal_displacements_percent_of_harmonic": 20, "four_phonon_percent_of_heat_carrying_phonons_scattering": 5, "tunnelling_percent_of_conductivity": 9}, "ground_state": {"method": "r²SCAN", "program": "dft", "energy_above_hull_meV_per_atom": 0, "magnetic_order": "antiferromagnetic"}, "notes_on_the_results": {"notes": ["The force constants were fitted to the forces in 46 randomly displaced supercells, without the long-range forces of Born charges, which couldn't be calculated.", "The conductivity would be 5% higher without four-phonon scattering, and unchanged in the relaxation-time approximation.", "Our own correction for the longest sound waves, which phono3py's mesh samples poorly, gives 13% of the conductivity.", "The grains' walls are taken to scatter every phonon. The conductivity in grains includes 0.19 W/(m K) of tunnelling, which was calculated again with the walls' scattering added to the modes' widths. The values by axis within one grain include tunnelling.", "Tunnelling isn't calculated again for the mean values without four-phonon scattering and with one isotope of each element, but is held at 0.19 W/(m K).", "By the fitted force constants, the lowest optical mode at Γ is 90 cm⁻¹, with 95% of its kinetic energy on Cl (46% on Cl3 and 45% on Cl1); and the lowest mode of the waves that double the cell, at q = (0, 1/2, 1) ≡ (1/2, 1/2, 0), is 55 cm⁻¹, with 50% of its kinetic energy on Cl (18% on Cl4 and 16% on Cl2) and 48% on Sc (19% on Sc2 and 18% on Sc3). A mode can be low because its atoms are heavy, so these shares needn't show which atom is held most loosely.", "A separate calculation of its harmonic spectrum, by frozen waves, found no imaginary mode at its own wavevectors.", "The remaining notes are on the crystal's structure and ground state.", "The crystal's relaxation began in space group R-3 with 20 atoms in the primitive cell, and didn't keep that symmetry.", "Without a U, the gap in r²SCAN of a compound with moments on an open d shell can be several times too narrow."]}, "run_times": {"this_property": ["Drawing of randomly displaced supercells: 3 s on 4 vCPUs (AMD EPYC).", "r²SCAN single point, 50 runs (spin-polarised): from 2.2 min (160 atoms, 4 k-points) to 16 min (200 atoms, 12 k-points) on 16 vCPUs, summing to 5.5 h.", "r²SCAN single point, 2 runs (200 atoms, 18 k-points, spin-polarised): 9.0 to 10 min each on 32 vCPUs (AMD EPYC).", "PBEsol single point (40 atoms, 3×3×3 k-mesh, spin-polarised): 8 s on 16 vCPUs (AMD EPYC).", "PBEsol relaxation, 2 runs (40 atoms, spin-polarised): 32 s (108 k-points, 2 steps) and 55 s (54 k-points, 8 steps) on 16 vCPUs (AMD EPYC).", "PBEsol single point with band energies (40 atoms, 108 k-points, bands at 46 k-points, spin-polarised): 79 s on 16 vCPUs (AMD EPYC).", "phono3py and FourPhonon, phonon Boltzmann transport with three-phonon scattering and randomly sampled four-phonon processes, after a fit of force constants to given forces (20 atoms, 375 three-phonon q-points): 5.2 min on 16 vCPUs (AMD EPYC).", "Together these used 101 vCPU-hours."]}}